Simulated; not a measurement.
{"formula": "LaScSb", "space_group": "I4/mmm", "property": "dilute substitutional solute", "of": {"solute": "Hf"}, "method": {"name": "r²SCAN+rVV10 supercell, relaxed in a fixed cell and corrected for its strain", "program": "dft", "known_error": "In pure non-magnetic metals, plain r²SCAN missed 22 measured heats of solution by 0.13 eV on average and up to 0.5, 32 changes of volume by 0.6 Å³ and up to 3.8, with transition metals' the worst, and 18 bindings with a vacancy by 0.07 eV and up to 0.2, and all three heats at saturation were 0.3 to 0.7 eV too high; no compound was checked; no magnet was checked in this functional."}, "notes": ["One atom of Hf took the place of one of Sc or Sb or La in a ferromagnetic supercell of 54 atoms that repeats every 12.8 Å, and the atoms were relaxed in the fixed cell. Each of three unlike sites was calculated.", "The values leave out spin–orbit coupling.", "The remaining notes are on the crystal's structure and ground state.", "r²SCAN+rVV10 can give a metal moments that are too large, or that the real one lacks, and can choose the wrong order."], "caution": "The crystal's structure or ground state is in some doubt; see the notes after the results.", "values": {"replaces": "Sc", "heat_of_solution_from_its_element_eV": 0.65, "chemical_potential_of_the_replaced_atom_for_that_heat_from_its_element_eV": -0.1, "heat_of_solution_at_saturation_eV": 0.65, "change_of_volume_Å3_per_solute_atom": -3.0, "solute_moment_μB": 0.6}, "structure": {"cell": {"a": 4.483, "c": 17.101}, "sites": [["La", "4e", 0, 0, 0.1767], ["Sc", "4c", 0, 0.5, 0], ["Sb", "4e", 0, 0, 0.3778]], "relaxed_in": "r²SCAN+rVV10", "starting_structure": "a calculated one from the Materials Project"}, "ground_state": {"method": "r²SCAN+rVV10", "program": "dft", "energy_above_hull_meV_per_atom": 0, "magnetic_order": "ferromagnetic"}, "notes_on_the_results": {"notes": ["Its heat of solution on Sc is 0.65 eV, counted from hcp Hf (space group P6_3/mmc). That is for the growth of the host that favours the solute most, with a chemical potential, counted from the element at 0 K, of −0.10 eV for Sc, in equilibrium with solid LaSb from the Materials Project. The heat would be 1.58 eV on Sb and 1.77 eV on La, in the growth that favours each. So those differences needn't be site preferences. The Hf prefers the site of Sc to that of Sb by 1.15 eV where the host is grown poorest in Sc, the site of Sc to that of Sb by 0.83 eV where it is poorest in Sb, and the site of Sc to that of La by 1.12 eV where it is poorest in La. None of the compounds of Hf that were calculated would form first in that growth, so the heat at saturation is the same. The higher the heat at saturation, the less dissolves.", "With the Hf on Sc, relaxing moves the nearest atoms: 4 Sb by 0.02 Å inwards; 4 Sc by 0.08 Å inwards. The Hf stays on the site, and as nearest neighbours has 4 Sb at 3.05 Å and 4 Sc at 3.09 Å. By the cell's stress and the host's bulk modulus, each atom of Hf would shrink the crystal by 3.0 Å³, or 10% of a mean atom's volume. The Hf has a moment of 0.62 μB, along the host's. It changes the crystal's net moment by −1.20 μB.", "On Sb the Hf would change the volume by +2.3 Å³, has a moment of 0.46 μB against the host's, and has 4 Sc at 3.04 Å and 5 La at 3.23 to 3.32 Å. On La it would change the volume by −21.2 Å³, has a moment of 0.10 μB against the host's, and has 5 Sb at 3.11 to 3.49 Å and 4 Sc at 3.50 Å.", "No site between the atoms was calculated. Each cell was relaxed again after the Hf had been pushed 0.3 Å off its place, so that no symmetry could hold it. That gained no more than 0.02 eV. A lower form may still have been missed. Zero-point motion and the entropy of vibrations are left out.", "The remaining notes are on the crystal's structure and ground state.", "Learned potentials relaxed some other structures of this formula and put them higher, and DFT didn't calculate them, so one may still be lower.", "Spin–orbit coupling takes the ground state's density of states at the Fermi level from 0.70 to 1.00 per eV per atom. So large a change may come from a sharp peak, and is then unreliable."]}, "run_times": {"this_property": ["Choice of a supercell: 3 s on 16 vCPUs (AMD EPYC).", "r²SCAN+rVV10 single point, 6 runs (spin-polarised): from 13 s (6 atoms, 1,125 k-points) to 8.9 min (54 atoms, 5×5×5 k-mesh) on 16 vCPUs (AMD EPYC), summing to 25 min.", "r²SCAN+rVV10 relaxation in a fixed cell, 9 runs (54 atoms, 16 k-points, spin-polarised): from 92 s (4 steps) to 7.8 min (6 steps) on 16 vCPUs (AMD EPYC), summing to 33 min.", "Together these used 15 vCPU-hours.", "Its runs, timed or not, include those on the perfect crystal, but not any shared ones behind its elements' energies and its competing phases."]}}